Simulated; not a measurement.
{"formula": "NiNF", "space_group": "P-3m1", "property": "relaxed structure and formation energy", "method": {"name": "r²SCAN+rVV10", "program": "dft", "known_error": "On layered crystals in our tests, it missed measured formation enthalpies by 0.08 eV per atom and volumes by 1.9% on average; but in 131 F-rich crystals, r²SCAN+rVV10, mostly without a U, made every volume smaller than the measured one, by 6% on average. Its competing phases and elements may have used any of our builds. Put on one zero, their energies agreed within 0.13 meV per atom in nine of ten, but about one magnetic run in fifty ended in another state."}, "notes": ["A learned potential took the relaxation's first steps, and DFT finished it. No distortion of lower symmetry was looked for, except any that an order of spins or orbitals brings, so the crystal may be unstable against one.", "The hull is built from a list of measured and predicted phases of these elements, in the same method. Most of those were relaxed by a learned potential and then loosely by DFT, which in a few left the potential's cell as it was.", "In our tests the cohesive energies of 22 transition metals missed by 0.4 eV per atom on average, and a compound carries its elements' errors in proportion.", "Our list of phases has no other structure of this formula, so none was compared.", "Without a U, the gap in r²SCAN+rVV10 of a compound with moments on an open d shell can be several times too narrow.", "r²SCAN+rVV10 can choose the wrong magnetic order, or give one to a crystal that really has none."], "caution": "Some of these results are doubtful; see the notes after them.", "structure": {"cell": {"a": 2.982, "c": 7.611}, "sites": [["Ni", "2d", "1/3", "2/3", 0.2142], ["N", "2c", 0, 0, 0.082], ["F", "2d", "1/3", "2/3", 0.6471]], "relaxed_in": "r²SCAN+rVV10", "before_relaxation": {"source": "a calculated one from the Alexandria database", "space_group": "P-3m1", "cell": {"a": 3.083, "c": 7.848}, "sites": [["Ni", "2d", "1/3", "2/3", 0.2181], ["N", "2c", 0, 0, 0.0794], ["F", "2d", "1/3", "2/3", 0.6539]]}}, "values": {"formation_energy_eV_per_atom": -1.001, "energy_above_hull_meV_per_atom": 152, "cohesive_energy_eV_per_atom": 4.53, "band_gap_eV": 0.42, "gap_is_direct": false, "least_direct_gap_eV": 0.71, "density_g_per_cm3": 5.2, "volume_Å3_per_atom": 9.77, "magnetic_order": "ferromagnetic", "kind_of_order_is_decided_in_this_method": false, "net_moment_μB_per_formula_unit": 1.0, "dimensions_of_bonding": 2, "is_polar": false, "nearest_neighbours_Å": {"N–N": 1.25, "Ni–N": 1.99, "Ni–F": 2.02}, "neighbours": {"Ni": "3 N at 1.99 Å and 3 F at 2.02 Å [NiN₃F₃ octahedron, angles 84 to 97°]", "N": "1 N at 1.25 Å and 3 Ni at 1.99 Å", "F": "3 Ni at 2.02 Å"}, "shortest_distances_of_other_pairs_Å": {"Ni–Ni": 2.98}, "lowest_mixture_of_other_formulas": [{"formula": "NiF2", "space_group": "P4_2/mnm", "share_of_atoms": 0.5, "formation_energy_eV_per_atom": -2.276, "structure_is_from": "the Materials Project"}, {"formula": "N2", "space_group": "P4_2/mnm", "share_of_atoms": 0.333, "formation_energy_eV_per_atom": -0.047, "structure_is_from": "the Materials Project"}, {"formula": "Ni", "share_of_atoms": 0.167}], "energy_above_that_mixture_meV_per_atom": 152}, "notes_on_the_results": {"notes": ["Another state ties with parallel spins, which are shown by convention.", "Through its 3 N and 3 F, Ni shares edges with 6 Ni.", "The strongest bonds, judged by their lengths, form layers, and the shortest contact between those is F–F at 2.82 Å.", "The formation energy is relative to ferromagnetic fcc Ni, N₂ molecules and F₂ molecules.", "The magnetic order is undecided, since the lowest states are too close to rank with confidence.", "The gap depends on the order: in r²SCAN+rVV10 and on the same k-points, another state, with opposed spins and no net moment, has a gap that is 0.08 eV wider.", "The band gap runs from the top of the valence bands at a point near k = (0.26, 0, 0.21) in the minority spin to the bottom of the conduction bands at L in the other. The least direct gap within one spin lies at a point near k = (0.47, 0.05, 0.5). Here k is in the reciprocal axes of the conventional cell."]}, "run_times": {"relaxation_and_ground_state": ["The learned potential PET-OMat, first guess at the structure, which DFT may not use (6 atoms): 13 s on 4 vCPUs (AMD EPYC).", "r²SCAN+rVV10 single point, 7 runs: from 6 s (6 atoms, 400 k-points, light settings) to 12 s (6 atoms, 1,152 k-points, spin-polarised) on 4 vCPUs (AMD EPYC), summing to 58 s.", "r²SCAN+rVV10 single point, 5 runs (spin-polarised, light settings): from 6 s (12 atoms, 200 k-points) to 14 s (24 atoms, 144 k-points) on 16 vCPUs (AMD EPYC), summing to 41 s.", "r²SCAN+rVV10 relaxation, 6 runs (spin-polarised): from 5 s (6 atoms, 735 k-points, 2 steps) to 23 s (12 atoms, 972 k-points, 5 steps) on 16 vCPUs (AMD EPYC), summing to 85 s.", "r²SCAN+rVV10 single point (6 atoms, 400 k-points, spin-polarised, light settings): 19 s on 4 vCPUs (AMD EPYC).", "r²SCAN+rVV10 single point with band energies, 4 runs (6 atoms, 1,944 k-points, spin-polarised): from 8 s (bands at 17 k-points) to 9 s (bands at 15 k-points) on 16 vCPUs (AMD EPYC), summing to 34 s.", "Together these used 49 vCPU-minutes."]}}